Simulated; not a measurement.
{"formula": "LaAu", "space_group": "Cmcm", "property": "surface energy and work function", "of": {"face": "(1 1 0)", "termination": "Au, with La at 1.05 Å beneath it as cut"}, "method": {"name": "r²SCAN on a slab", "program": "dft", "known_error": "In our r²SCAN tests, work functions were 0.2 eV too low on average and up to 0.7 (37 faces of 16 crystals), and five elements' mean surface energies within 21% of measurement; compounds' are untested."}, "notes": ["The surface stress is rough: in our test on one face of a metal, it went from 0.8 to 1.9 N/m with the mesh and the thickness.", "The cut breaks 20.4 La–Au (3.17 to 3.25 Å), 6.8 Au–Au (3.14 Å) and 6.8 La–La (3.99 Å) bonds per nm², for the two new faces together.", "The slab is bare and stoichiometric. A learned potential (PET-OMat) chose its cut and starting positions, from which r²SCAN relaxed it. A reconstruction may have been missed, and no other thickness was tried.", "The values leave out spin–orbit coupling."], "values": {"surface_energy_J_per_m2": 0.97, "work_function_eV": 3.55, "tensile_surface_stress_averaged_over_directions_N_per_m": 0.6, "outer_atoms_move_out_from_slab_middle_A": {"Au": -0.28}}, "structure": {"cell": {"a": 3.992, "b": 11.548, "c": 4.811}, "sites": [["La", "4c", 0, 0.1349, 0.25], ["Au", "4c", 0, 0.4127, 0.25]], "relaxed_in": "r²SCAN", "starting_structure": "a calculated one from the Materials Project", "slab": {"atoms": 16, "thickness_A": 15.1, "surface_cell": {"a": 4.81, "b": 6.11, "gamma": 90.0}}}, "ground_state": {"method": "r²SCAN", "program": "dft", "energy_above_hull_meV_per_atom": 0, "magnetic_order": "none"}, "notes_on_the_results": {"notes": ["Another cut of this face gives 1.02 J/m²."]}, "run_times": {"this_property": ["The learned potential PET-OMat, first guess at the structure, which DFT may not use (4 atoms): 10 s on 4 vCPUs (AMD EPYC).", "The learned potential PET-OMat, screening and relaxations of candidate slabs, 3 runs (at most 112 atoms): from 27 s (1 face) to 97 s (13 faces) on 16 vCPUs (AMD EPYC), summing to 2.5 min.", "r²SCAN relaxation in a fixed cell, 4 runs (cell with vacuum, 4 steps): from 17 s (12 atoms, 80 k-points) to 26 s (16 atoms, 48 k-points) on 16 vCPUs (AMD EPYC), summing to 87 s.", "r²SCAN single point, 5 runs: from 13 s (4 atoms, 14×14×14 k-mesh) to 31 s (16 atoms, 108 k-points, cell with vacuum) on 16 vCPUs (AMD EPYC), summing to 2.0 min.", "r²SCAN single point, 2 runs (4 atoms): 35 s (1,944 k-points) and 47 s (2,016 k-points) on 4 vCPUs (AMD EPYC).", "Together these used 1.7 vCPU-hours.", "These runs were for 4 cuts of its faces together."]}}